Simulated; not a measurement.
{"series": "The ions of Sc(SiH3)₃₋ₙClₙ, in the gas", "what_changes": "the number of SiH3 ligands that Cl replaces, n", "about": "These values are gathered from the members' own records, and the series may have further members that aren't given here. A pair of members is compared in the methods that have both. The methods disagree on it if two put it in opposite orders, each by more than any stated margin, and it's otherwise too close to tell if one is within that margin. Signs are counted likewise. A percentage is null where the mean size is within the margin. Agreement between methods doesn't show that they're right.", "quantities": [{"quantity": "the vertical ionisation energy, in eV", "methods_and_checks": ["Single points in PySCF, in a triple-zeta basis with diffuse functions (quadruple zeta for CCSD(T)), on ωB97X-D3(BJ) structures, with a shared spin–orbit shift and, unless the value is vertical, zero-point energy. A member may never have been made. The check that follows covers only the members that are marked as within it. On 24 measured vertical ionisation energies of transition metals' compounds (d⁰ and d¹⁰ halides and oxides, metallocenes and two carbonyls), ωB97M-V is off by a mean of 0.22 eV (2.3%), which passes the limit of 5% that was set beforehand, as do its trends."], "members": [{"member": "Sc(SiH3)3", "ωB97M-V": 8.66, "PBE0-D3(BJ)": 8.36, "r²SCAN-D4": 8.2, "B2GP-PLYP-D3(BJ)": 8.56, "CCSD(T)": 8.76}, {"member": "Sc(SiH3)Cl2", "ωB97M-V": 9.34, "PBE0-D3(BJ)": 9.12, "r²SCAN-D4": 8.97, "B2GP-PLYP-D3(BJ)": 9.17, "CCSD(T)": 9.28}, {"member": "ScCl3", "ωB97M-V": 11.67, "PBE0-D3(BJ)": 11.17, "r²SCAN-D4": 10.9, "B2GP-PLYP-D3(BJ)": 11.5, "CCSD(T)": 11.76}], "agreement": {"margin": 0.05, "all methods": {"on_each_member's_sign": {"agree": 3, "disagree": 0}, "on_each_pair's_order": {"agree": 3, "disagree": 0}}, "PBE0-D3(BJ) against ωB97M-V": {"on_each_member's_sign": {"agree": 3, "disagree": 0}, "on_each_pair's_order": {"agree": 3, "disagree": 0}, "mean_difference": -0.34, "mean_absolute_difference_as_percent_of_the_mean_size": 3.4, "mean_absolute_difference_in_changes_between_members_as_percent_of_their_mean_size": 9.3}, "r²SCAN-D4 against ωB97M-V": {"on_each_member's_sign": {"agree": 3, "disagree": 0}, "on_each_pair's_order": {"agree": 3, "disagree": 0}, "mean_difference": -0.533, "mean_absolute_difference_as_percent_of_the_mean_size": 5.4, "mean_absolute_difference_in_changes_between_members_as_percent_of_their_mean_size": 13.3}, "B2GP-PLYP-D3(BJ) against ωB97M-V": {"on_each_member's_sign": {"agree": 3, "disagree": 0}, "on_each_pair's_order": {"agree": 3, "disagree": 0}, "mean_difference": -0.147, "mean_absolute_difference_as_percent_of_the_mean_size": 1.5, "mean_absolute_difference_in_changes_between_members_as_percent_of_their_mean_size": 2.3}, "CCSD(T) against ωB97M-V": {"on_each_member's_sign": {"agree": 3, "disagree": 0}, "on_each_pair's_order": {"agree": 3, "disagree": 0}, "mean_difference": 0.0433, "mean_absolute_difference_as_percent_of_the_mean_size": 0.8, "mean_absolute_difference_in_changes_between_members_as_percent_of_their_mean_size": 5.3}}}, {"quantity": "the adiabatic ionisation energy, in eV", "methods_and_checks": ["Single points in PySCF, in a triple-zeta basis with diffuse functions (quadruple zeta for CCSD(T)), on ωB97X-D3(BJ) structures, with a shared spin–orbit shift and, unless the value is vertical, zero-point energy. A member may never have been made. Each ion has the lowest form that any start reached. Other isomers weren't searched for, and may lie lower. The check that follows covers only the members that are marked as within it. On 23 measured adiabatic ionisation energies of transition metals' compounds (small oxides, carbonyls, Cp compounds and three monofluorides), ωB97M-V is off by a mean of 0.22 eV (2.9%), which passes the limit of 5% that was set beforehand, as do its trends."], "members": [{"member": "Sc(SiH3)3", "note": "Sc(SiH3)3⁺ has 2 new Sc–H contacts at a bonding distance (2.05, 2.06 Å) and 1 new Si–Si contact at a bonding distance (2.33 Å). So this value isn't comparable with an intact ion's.", "ωB97M-V": 6.14, "PBE0-D3(BJ)": 6.13, "r²SCAN-D4": 6.16, "B2GP-PLYP-D3(BJ)": 6.27, "CCSD(T)": 6.48}, {"member": "Sc(SiH3)Cl2", "note": "Sc(SiH3)Cl2⁺ has 1 new Sc–H contact at a bonding distance (2.14 Å) and 1 new Si–Cl contact at a bonding distance (2.11 Å). So this value isn't comparable with an intact ion's. ωB97M-V is 0.39 eV from CCSD(T) for this value, so the main value is unsure.", "ωB97M-V": 7.81, "PBE0-D3(BJ)": 7.92, "r²SCAN-D4": 7.98, "B2GP-PLYP-D3(BJ)": 8.03, "CCSD(T)": 8.2}, {"member": "ScCl3", "ωB97M-V": 10.93, "PBE0-D3(BJ)": 10.73, "r²SCAN-D4": 10.65, "B2GP-PLYP-D3(BJ)": 10.95, "CCSD(T)": 11.06}], "agreement": {"margin": 0.05, "all methods": {"on_each_member's_sign": {"agree": 3, "disagree": 0}, "on_each_pair's_order": {"agree": 3, "disagree": 0}}, "PBE0-D3(BJ) against ωB97M-V": {"on_each_member's_sign": {"agree": 3, "disagree": 0}, "on_each_pair's_order": {"agree": 3, "disagree": 0}, "mean_difference": -0.0333, "mean_absolute_difference_as_percent_of_the_mean_size": 1.3, "mean_absolute_difference_in_changes_between_members_as_percent_of_their_mean_size": 6.5}, "r²SCAN-D4 against ωB97M-V": {"on_each_member's_sign": {"agree": 3, "disagree": 0}, "on_each_pair's_order": {"agree": 3, "disagree": 0}, "mean_difference": -0.03, "mean_absolute_difference_as_percent_of_the_mean_size": 1.9, "mean_absolute_difference_in_changes_between_members_as_percent_of_their_mean_size": 9.4}, "B2GP-PLYP-D3(BJ) against ωB97M-V": {"on_each_member's_sign": {"agree": 3, "disagree": 0}, "on_each_pair's_order": {"agree": 3, "disagree": 0}, "mean_difference": 0.123, "mean_absolute_difference_as_percent_of_the_mean_size": 1.5, "mean_absolute_difference_in_changes_between_members_as_percent_of_their_mean_size": 4.2}, "CCSD(T) against ωB97M-V": {"on_each_member's_sign": {"agree": 3, "disagree": 0}, "on_each_pair's_order": {"agree": 3, "disagree": 0}, "mean_difference": 0.287, "mean_absolute_difference_as_percent_of_the_mean_size": 3.5, "mean_absolute_difference_in_changes_between_members_as_percent_of_their_mean_size": 5.4}}}, {"quantity": "the adiabatic electron affinity, in eV", "methods_and_checks": ["Single points in PySCF, in a triple-zeta basis with diffuse functions (quadruple zeta for CCSD(T)), on ωB97X-D3(BJ) structures, with a shared spin–orbit shift and, unless the value is vertical, zero-point energy. A member may never have been made. Each ion has the lowest form that any start reached. Other isomers weren't searched for, and may lie lower. The check that follows covers only the members that are marked as within it. On 36 measured adiabatic electron affinities of transition metals' compounds (mostly oxides and carbonyls, with only two halides), ωB97M-V is off by a mean of 0.20 eV (9.8%), which passes the limit of 12% that was set beforehand, as do its trends."], "members": [{"member": "Sc(SiH3)3", "ωB97M-V": 2.26, "PBE0-D3(BJ)": 2.16, "r²SCAN-D4": 2.15, "B2GP-PLYP-D3(BJ)": 2.08, "CCSD(T)": 2.12}, {"member": "Sc(SiH3)Cl2", "ωB97M-V": 1.99, "PBE0-D3(BJ)": 1.93, "r²SCAN-D4": 1.92, "B2GP-PLYP-D3(BJ)": 1.83, "CCSD(T)": 1.83}, {"member": "ScCl3", "ωB97M-V": 1.92, "PBE0-D3(BJ)": 1.86, "r²SCAN-D4": 1.83, "B2GP-PLYP-D3(BJ)": 1.79, "CCSD(T)": 1.75}], "agreement": {"margin": 0.05, "all methods": {"on_each_member's_sign": {"agree": 3, "disagree": 0}, "on_each_pair's_order": {"agree": 2, "disagree": 0, "too_close_to_tell": 1}}, "PBE0-D3(BJ) against ωB97M-V": {"on_each_member's_sign": {"agree": 3, "disagree": 0}, "on_each_pair's_order": {"agree": 3, "disagree": 0}, "mean_difference": -0.0733, "mean_absolute_difference_as_percent_of_the_mean_size": 3.6, "mean_absolute_difference_in_changes_between_members_as_percent_of_their_mean_size": 11.8}, "r²SCAN-D4 against ωB97M-V": {"on_each_member's_sign": {"agree": 3, "disagree": 0}, "on_each_pair's_order": {"agree": 3, "disagree": 0}, "mean_difference": -0.09, "mean_absolute_difference_as_percent_of_the_mean_size": 4.4, "mean_absolute_difference_in_changes_between_members_as_percent_of_their_mean_size": 11.8}, "B2GP-PLYP-D3(BJ) against ωB97M-V": {"on_each_member's_sign": {"agree": 3, "disagree": 0}, "on_each_pair's_order": {"agree": 2, "disagree": 0, "too_close_to_tell": 1}, "mean_difference": -0.157, "mean_absolute_difference_as_percent_of_the_mean_size": 7.6, "mean_absolute_difference_in_changes_between_members_as_percent_of_their_mean_size": 14.7}, "CCSD(T) against ωB97M-V": {"on_each_member's_sign": {"agree": 3, "disagree": 0}, "on_each_pair's_order": {"agree": 3, "disagree": 0}, "mean_difference": -0.157, "mean_absolute_difference_as_percent_of_the_mean_size": 7.6, "mean_absolute_difference_in_changes_between_members_as_percent_of_their_mean_size": 8.8}}}, {"quantity": "the peak of the total cross section for ionisation by electrons, in Å²", "methods_and_checks": ["The binary-encounter-Bethe (BEB) model, on PySCF's Hartree–Fock orbitals with its threshold moved to DFT's ionisation energy, or on G₀W₀'s levels from ωB97X-D3(BJ). Both have core potentials beyond Ne. On 1 measured peak cross section of a transition metal's compound, BEB on Hartree–Fock's levels is off by 0.30 Å² (2.0%), but that is too few to judge."], "members": [{"member": "Sc(SiH3)3", "BEB on Hartree–Fock's levels": 18.4, "BEB on G₀W₀'s levels": 19.5}, {"member": "Sc(SiH3)Cl2", "BEB on Hartree–Fock's levels": 14.0, "BEB on G₀W₀'s levels": 15.4}, {"member": "ScCl3", "BEB on Hartree–Fock's levels": 12.2, "BEB on G₀W₀'s levels": 13.6}], "agreement": {"BEB on G₀W₀'s levels against BEB on Hartree–Fock's levels": {"on_each_member's_sign": {"agree": 3, "disagree": 0}, "on_each_pair's_order": {"agree": 3, "disagree": 0}, "mean_difference": 1.3, "mean_absolute_difference_as_percent_of_the_mean_size": 8.7, "mean_absolute_difference_in_changes_between_members_as_percent_of_their_mean_size": 4.8}}}, {"quantity": "the mean static electronic polarisability, in Å³", "methods_and_checks": ["ωB97M-V without its VV10 term, in PySCF, with all electrons in x2c-TZVPPall and diffuse functions. The polarisability is the electronic part alone, from the dipole in small static fields. The check that follows covers only the members that are marked as within it. On 16 measured polarisabilities (of hydrides, halides, three metallocenes and OsO4), ωB97M-V is off by a mean of 0.31 Å³ (3.6%), which passes the limit of 6% that was set beforehand, as do its trends."], "members": [{"member": "Sc(SiH3)3", "ωB97M-V": 22.4}, {"member": "Sc(SiH3)Cl2", "ωB97M-V": 14.9}, {"member": "ScCl3", "ωB97M-V": 11.2}]}]}